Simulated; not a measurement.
{"material": "Ni3Sn4", "structure_type": "space group C2/m", "space_group": "C2/m (12)", "method": "Plane-wave PAW DFT, on a perfect, fully ordered crystal. r²SCAN, PBEsol and RPBE each relaxed it at 0 K within its space group, and searched its primitive cell for a lower electronic or magnetic state. Each keeps its own lattice. The main method is r²SCAN, whose lattice and moments any further method takes, with no such search. Spin–orbit coupling is left out unless it's named. The linearised Boltzmann equation was solved with harmonic phonons and their couplings from density-functional perturbation theory. It leaves out thermal expansion, anharmonicity, defects, and scattering by other electrons or by spins. A mean resistivity is that of the mean conductivity. A mean free path is the Fermi surface's ρλ over the resistivity, unless it's weighted by the current.", "lab_check": "This method missed its lab check. At room temperature the main method differed from the measured phonon-limited resistivities of 10 compounds by a factor of 1.6 on average (7 too low). Studies of one compound can differ by 70%. It differed from 16 less certain values, most of which include defects' resistance, by a factor of 1.9 on average (15 too low).", "conventional_cell_by_method": {"r²SCAN": {"a_A": 12.1811, "b_A": 4.0581, "c_A": 5.203, "beta_deg": 105.09}, "PBEsol": {"a_A": 12.1147, "b_A": 4.0329, "c_A": 5.1883, "beta_deg": 105.28}, "RPBE": {"a_A": 12.4188, "b_A": 4.139, "c_A": 5.3207, "beta_deg": 105.05}}, "primitive_cell_in_r²SCAN": {"vectors_A": [[6.0906, -2.029, 0.0], [6.0906, 2.029, 0.0], [-1.3546, 0.0, 5.0235]], "fractional_sites": [["Ni", 0.0, 0.0, 0.0], ["Ni", 0.2153, 0.2153, 0.3363], ["Ni", 0.7847, 0.7847, 0.6637], ["Sn", 0.1723, 0.1723, 0.8126], ["Sn", 0.8277, 0.8277, 0.1874], ["Sn", 0.4275, 0.4275, 0.6864], ["Sn", 0.5725, 0.5725, 0.3136]]}, "by_method": {"r²SCAN": {"resistivity_uohm_cm": {"295 K": {"xx, along a": 20.3, "yy, along b": 9.26, "zz": 17.0, "xz": 6.32, "mean": 13.0}, "373 K": {"xx, along a": 26.1, "yy, along b": 11.9, "zz": 21.7, "xz": 8.06, "mean": 16.7}, "673 K": {"xx, along a": 48.0, "yy, along b": 21.8, "zz": 39.6, "xz": 14.3, "mean": 30.7}}, "at_295_K": {"mean_free_path_nm": {"xx, along a": 10.4, "yy, along b": 11.2, "zz": 10.4}, "current_weighted_mean_free_path_nm": {"xx, along a": 11.6, "yy, along b": 12.4, "zz": 11.3}}, "on_the_0_K_Fermi_surface": {"electron_phonon_coupling": 0.265, "transport_coupling": {"xx, along a": 0.274, "yy, along b": 0.273, "zz": 0.278}, "log_mean_phonon_meV": 14.2, "squared_plasma_energy_eV2": {"xx, along a": 17.4, "yy, along b": 33.5, "zz": 21.0}}}, "PBEsol": {"resistivity_uohm_cm": {"295 K": {"xx, along a": 18.0, "yy, along b": 8.68, "zz": 16.1, "xz": 6.04, "mean": 12.0}, "373 K": {"xx, along a": 23.1, "yy, along b": 11.1, "zz": 20.6, "xz": 7.71, "mean": 15.4}, "673 K": {"xx, along a": 42.9, "yy, along b": 20.6, "zz": 37.7, "xz": 13.8, "mean": 28.6}}, "at_295_K": {"mean_free_path_nm": {"xx, along a": 11.1, "yy, along b": 11.8, "zz": 11.0}, "current_weighted_mean_free_path_nm": {"xx, along a": 12.2, "yy, along b": 13.0, "zz": 11.9}}, "on_the_0_K_Fermi_surface": {"electron_phonon_coupling": 0.246, "transport_coupling": {"xx, along a": 0.254, "yy, along b": 0.253, "zz": 0.256}, "log_mean_phonon_meV": 14.2, "squared_plasma_energy_eV2": {"xx, along a": 18.6, "yy, along b": 33.4, "zz": 20.8}}}, "RPBE": {"resistivity_uohm_cm": {"295 K": {"xx, along a": 22.4, "yy, along b": 11.0, "zz": 20.7, "xz": 7.74, "mean": 15.2}, "373 K": {"xx, along a": 28.8, "yy, along b": 14.2, "zz": 26.4, "xz": 9.87, "mean": 19.5}, "673 K": {"xx, along a": 53.6, "yy, along b": 26.5, "zz": 48.4, "xz": 17.5, "mean": 36.5}}, "at_295_K": {"mean_free_path_nm": {"xx, along a": 9.14, "yy, along b": 9.73, "zz": 9.19}, "current_weighted_mean_free_path_nm": {"xx, along a": 10.0, "yy, along b": 10.7, "zz": 9.94}}, "on_the_0_K_Fermi_surface": {"electron_phonon_coupling": 0.276, "transport_coupling": {"xx, along a": 0.286, "yy, along b": 0.284, "zz": 0.287}, "log_mean_phonon_meV": 12.8, "squared_plasma_energy_eV2": {"xx, along a": 17.0, "yy, along b": 29.5, "zz": 18.2}}}, "r²SCAN with spin–orbit coupling": {"resistivity_uohm_cm": {"295 K": {"xx, along a": 21.2, "yy, along b": 9.47, "zz": 17.6, "xz": 6.53, "mean": 13.5}, "373 K": {"xx, along a": 27.2, "yy, along b": 12.2, "zz": 22.6, "xz": 8.33, "mean": 17.3}, "673 K": {"xx, along a": 50.1, "yy, along b": 22.3, "zz": 41.1, "xz": 14.7, "mean": 31.8}}, "at_295_K": {"mean_free_path_nm": {"xx, along a": 10.1, "yy, along b": 11.0, "zz": 10.2}, "current_weighted_mean_free_path_nm": {"xx, along a": 11.3, "yy, along b": 12.2, "zz": 11.1}}, "on_the_0_K_Fermi_surface": {"electron_phonon_coupling": 0.267, "transport_coupling": {"xx, along a": 0.276, "yy, along b": 0.275, "zz": 0.28}, "log_mean_phonon_meV": 14.2, "squared_plasma_energy_eV2": {"xx, along a": 16.8, "yy, along b": 33.0, "zz": 20.3}}}}, "mean_resistivity_at_295_K": {"range_across_methods_as_percent_of_their_mean": 24.0, "over_copper's_in_the_same_functional": {"r²SCAN": 7.85, "PBEsol": 7.4, "RPBE": 8.15, "r²SCAN with spin–orbit coupling": 8.11}}, "convergence_in_r²SCAN_at_295_K": {"meshes": {"electrons": [16, 16, 12], "phonons": [4, 4, 3], "scattering": [16, 16, 12]}, "compared_with": "only a scattering mesh of half the divisions", "largest_change_of_the_resistivity_along_an_axis_percent": -0.2}, "run_times": ["r²SCAN relaxation of the crystal, with a search for lower electronic states, in the DFT code (7 atoms): 187 s on 32 vCPUs (AMD EPYC).", "PBEsol relaxation of the crystal, with a search for lower electronic states, in the DFT code (7 atoms): 198 s on 32 vCPUs (Intel Xeon).", "RPBE relaxation of the crystal, with a search for lower electronic states, in the DFT code (7 atoms): 425 s on 32 vCPUs (Intel Xeon).", "r²SCAN phonons and phonon-limited resistivity, in the DFT code, 2 runs (7 atoms): 5,745 to 7,558 s each on 32 vCPUs (AMD EPYC).", "PBEsol phonons and phonon-limited resistivity, in the DFT code, 2 runs (7 atoms): 2,745 to 4,366 s each on 32 vCPUs (AMD EPYC, Intel Xeon).", "RPBE phonons and phonon-limited resistivity, in the DFT code, 2 runs (7 atoms): 3,326 to 4,299 s each on 32 vCPUs (AMD EPYC).", "r²SCAN with spin–orbit coupling phonons and phonon-limited resistivity, in the DFT code, in which at least one calculation stopped for want of memory: 39,356 s on 32 vCPUs (AMD EPYC).", "r²SCAN with spin–orbit coupling phonons and phonon-limited resistivity, in the DFT code, 2 runs (7 atoms): 3,554 to 3,578 s each on one H100.", "phonons and phonon-limited resistivity in the DFT code, with no result as it passed its time limit: 43,204 s on 32 vCPUs (Intel Xeon)."]}